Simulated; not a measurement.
{"formula": "C7H3ClN4", "space_group": "P2_1/c", "property": "refractive index and optical absorption", "method": {"name": "r²SCAN+rVV10 by independent particles, moved to HSE06's gap, without excitons, local fields, phonons or spin–orbit coupling", "program": "dft", "known_error": "In our tests on three crystals of molecules or rare-gas atoms the refractive index was 6 to 9% too high, partly because their relaxed cells are denser than the measured ones."}, "notes": ["Local fields, which are strong in a molecule or a molecular ion, would lower the index most along its bonds, and can halve the birefringence.", "The onsets rest on HSE06's gap, which is too narrow in such crystals, and leave out excitons, which lower a real edge and so take back much of that error, or reverse it. In our two tests, that gap lay 0.3 and 0.4 eV above the measured edge of absorption.", "Coordinates of k are in the reciprocal axes of the conventional cell.", "The remaining notes are on the crystal's structure and ground state.", "In a crystal of molecules, the gap in r²SCAN+rVV10 was typically 35 to 45% narrower than by G₀W₀ in our tests."], "values": {"refractive_index_at_long_wavelengths": 1.95, "electronic_permittivity": 3.78, "refractive_index_at_589_nm": 2.11, "refractive_index_at_589_nm_by_polarisation": {"along b": 1.81, "at 3° from a": 1.91, "nearly perpendicular to the ab plane": 2.54}, "birefringence_at_long_wavelengths": 0.484, "birefringence_at_589_nm": 0.732, "abbe_number": null, "onset_of_direct_absorption_at_1_per_μm_eV": 2.73, "onset_above_band_gap_eV": 0.01, "onset_of_direct_absorption_at_10_per_μm_eV": 2.8, "direct_absorption_at_589_nm_per_μm": 0, "efficiency_of_an_ideal_solar_cell_0.5_μm_thick_by_direct_absorption_percent": 7.7}, "structure": {"cell": {"a": 5.707, "b": 7.856, "c": 16.675, "beta": 106.06}, "sites": [["C", "4e", 0.0489, 0.224, 0.4868], ["C", "4e", 0.0576, 0.7242, 0.3761], ["C", "4e", 0.087, 0.2078, 0.5741], ["C", "4e", 0.1264, 0.6748, 0.5689], ["C", "4e", 0.1912, 0.169, 0.745], ["C", "4e", 0.2078, 0.1405, 0.4491], ["C", "4e", 0.337, 0.0949, 0.7022], ["H", "4e", 0.2312, 0.1572, 0.8118], ["H", "4e", 0.3991, 0.0577, 0.5903], ["H", "4e", 0.4983, 0.0212, 0.7309], ["N", "4e", 0.0081, 0.742, 0.2958], ["N", "4e", 0.2561, 0.5958, 0.6218], ["N", "4e", 0.2804, 0.1154, 0.6189], ["N", "4e", 0.3375, 0.0687, 0.418], ["Cl", "4e", 0.3201, 0.614, 0.4242]], "relaxed_in": "r²SCAN+rVV10", "starting_structure": "a measured one from the Crystallography Open Database"}, "ground_state": {"method": "r²SCAN+rVV10", "program": "dft", "energy_above_hull_meV_per_atom": 394, "magnetic_order": "none"}, "notes_on_the_results": {"notes": ["Every transition is moved up by 0.67 eV, which makes the least direct gap 2.73 eV, as in HSE06. That is also its band gap, to within 0.02 eV.", "The transition across r²SCAN+rVV10's least direct gap, at the zone-boundary point k = (0.5, 0, 0), is allowed: its Kane energy 2|p|²/m is 1.04 eV, as a mean over polarisations.", "Some polarisation reaches 1 per μm at 2.73 eV, and at 3.07 eV all of them do, a spread of 0.34 eV. The first polarisation lies at 26° from c and the last at 7° from a, 87° apart.", "Up to 10 eV, the mean ε₂, smoothed by 0.1 eV, has 6 peaks, of which the lowest in energy and the most prominent are 4.2 at 3.1 eV, 5.3 at 4.4 eV, 4.5 at 6.3 eV and 3.7 at 8.0 eV.", "The mean index rises by 0.2638 from 656 to 486 nm, for an Abbe number of 4.2, which doesn't count, since the crystal absorbs at or near those wavelengths.", "Sunlight (AM1.5G) offers 3.8 mA/cm² above the band gap of 2.72 eV, of which a film 500 nm thick on a mirror, with no reflection at its front, absorbs 3.4. With only the radiative loss of a perfect absorber with that gap, a film's efficiency would be 7.7%.", "The remaining notes are on the crystal's structure and ground state.", "Its volume ends 5% smaller than in the measured structure from which it began. The calculation leaves out thermal and zero-point expansion."]}, "run_times": {"this_property": ["HSE06 single point with band energies (60 atoms, 18 k-points, bands at 8 k-points): 74 s on 32 vCPUs (Intel Xeon).", "r²SCAN+rVV10 single point with independent-particle optics (60 atoms, 24 k-points, 12-point k-mesh for the optics, 278 bands, k·p interpolation between the k-points): 58 s on 16 vCPUs (Intel Xeon).", "r²SCAN+rVV10 single point with independent-particle optics (60 atoms, 24 k-points, 1 k-point for the optics, 81 empty bands): 22 s on 16 vCPUs (AMD EPYC).", "Together these used 61 vCPU-minutes."]}}